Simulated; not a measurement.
{"formula": "Ag2P3", "space_group": "C2/m", "property": "point defect", "of": {"defect": "Se on P's site", "site": ["P", "8j", 0.1698, 0.3814, 0.6846]}, "method": {"name": "r²SCAN supercell at one k-point, searched from several starting structures in PBEsol, corrected for its size, and set against HSE06's band edges", "program": "VASP 6.6.1, with our DFT code for the band edges and the permittivity, and pydefect 0.10.1 for the correction", "known_error": "Twenty donors' levels were 0.15 eV from measured ones on average, but the seven deeper than 0.1 eV were 0.4 off and the worst 1.4; formation energies were 0.5 eV off for Schottky and Frenkel pairs, nearly all in halides, and a like calculation of neutral oxygen vacancies was 0.8 eV off."}, "caution": "Some of these results are doubtful; see the notes after them.", "values": {"host_band_gap_eV": 1.02, "stable_charges": [1, 0, -1], "transition_levels": [{"charges": "+1/0", "above_valence_band_eV": 0.81, "below_conduction_band_eV": 0.21}, {"charges": "0/-1", "above_valence_band_eV": 0.98, "below_conduction_band_eV": 0.04}], "formation_energy_with_fermi_level_at_valence_band_top_eV": {"+1": 0.51, "0": 1.31, "-1": 2.29}, "formation_energy_with_fermi_level_in_mid_gap_eV": 1.02, "growth_for_these_energies": {"favours_the_defect": "most", "chemical_potentials_from_elements_at_0_K_eV": {"Se": -0.4, "P": -0.08}, "in_equilibrium_with": ["the phases into which the crystal would decompose, in its place", "elemental Ag", "solid Ag₃P₁₁ from the Materials Project", "solid Ag₂Se from the Materials Project"]}, "unpaired_electrons": {"+1": 0, "0": 1, "-1": 0}, "capture_of_a_carrier": {"charge_before": 0, "captures": "hole", "zero_phonon_line_eV": 0.81, "relaxation_energy_eV": 0.25, "mean_phonon_energy_meV": 23, "huang_rhys_factor": null, "classical_barrier_to_nonradiative_capture_eV": 0.3, "emission_peak_if_radiative_eV": 0.55, "emission_width_at_300_K_eV": 0.28}}, "structure": {"cell": {"a": 5.984, "b": 14.839, "c": 4.681, "beta": 109.64}, "sites": [["Ag", "4e", 0.25, 0.25, 0], ["Ag", "4h", 0, 0.1007, 0.5], ["P", "4i", 0.32, 0, 0.0256], ["P", "8j", 0.1698, 0.3814, 0.6846]], "relaxed_in": "r²SCAN", "starting_structure": "a calculated one, made by putting other elements into a structure from the Materials Project or the Crystallography Open Database and relaxing it with the learned potential PET-OMat"}, "ground_state": {"method": "r²SCAN", "program": "our DFT code", "energy_above_hull_meV_per_atom": 14, "magnetic_order": "none"}, "notes_on_the_results": {"notes": ["Charges from +1 to −1 were calculated, in a supercell of 50 atoms whose images lie 9.8 Å apart. There, at one mean-value k-point, away from Γ, VASP relaxed 13 defect structures with PBEsol, and then, with r²SCAN, the best at each charge that the defect held. A relaxation stops, often at its first step in the second functional, once it is predicted to gain under 4 meV more in the first or 8 meV in the second, and that gain is counted. One that runs out of steps may have up to 50 meV left. The size correction (after Kumagai and Oba) uses a static permittivity of 13.4 to 17.9 by axis. Of two sites it is on the one that is lowest at a charge of +1, by 0.11 eV in PBEsol. Its other charges were started only there, and on another site its levels may differ.", "Aligned by the mean electrostatic potential, HSE06's valence-band top lies 0.35 eV below r²SCAN's, and its conduction-band bottom 0.06 eV above r²SCAN's, whose gap is 0.61 eV with the supercell's settings. Unless it is said below, a deep level stays put while those edges move, so its depth changes by that edge's shift.", "At a charge of +1, it has 2 P at 2.33 Å and 2 Ag at 2.53 to 2.57 Å, where P had 2 P at 2.18 to 2.21 Å and 2 Ag at 2.39 to 2.42 Å. At a charge of 0, with one unpaired electron and 49% of the atoms' spin on two P and one Se, it has 2 P at 2.37 to 2.53 Å and 2 Ag at 2.52 to 2.55 Å, where P had 2 P at 2.18 to 2.21 Å and 2 Ag at 2.39 to 2.42 Å. At a charge of −1, it has 2 P at 2.43 to 2.55 Å and 2 Ag at 2.54 Å, where P had 2 P at 2.18 to 2.21 Å and 2 Ag at 2.39 to 2.42 Å.", "These energies put the crystal 14 meV per atom above its competing phases of other formulas, which is within the functional's error, so it is taken as level with them, which narrows the chemical potentials' range or fixes them.", "At a charge of 0 the defect can capture a hole from the valence-band top, which frees 0.81 eV. The atoms then move, by 9.5 amu^½ Å in mass-weighted distance, and give 0.25 eV to phonons, so the emission peaks at 0.55 eV. By the forces that set off that motion, the phonons' mean energy is 23 meV, and so the Huang–Rhys factor is 11. That makes the band 0.18 eV wide at half its height in the cold, and 0.28 eV at 300 K. The two states' parabolas cross 0.30 eV up, which is the classical barrier to capture without light. Any error in HSE06's gap passes into these energies. Stiff modes rule the phonons' mean energy, and far softer ones the atoms' motion, so that Huang–Rhys factor can't be trusted. In our tests in GaN, this method's emission peaks were 0.15 to 0.9 eV too low.", "The level (0/−1) lies inside r²SCAN's own conduction band, and would leave the gap if it moved with that edge to HSE06's. The level (0/−1) lies so near the conduction-band bottom that the charge −1 may not be stable. The charge 0 is stable by only 0.09 eV, which is within this method's error, so it may not be stable at all. Only the nearest neighbours are listed, so longer bonds may be left out.", "The remaining notes are on the crystal's structure and ground state.", "At its size, the gap in r²SCAN is typically 20 to 40% too narrow, by our tests, and can be under half the real one."]}, "run_times": {"this_property": ["Our DFT code, r²SCAN single point (10 atoms, 48 k-points): 8 s on 4 vCPUs (Intel Xeon Platinum 8488C).", "Our DFT code, HSE06 single point with band energies (10 atoms, 81 k-points, bands at 8 k-points): 2.7 min on 16 vCPUs (Intel Xeon).", "Our DFT code, r²SCAN single point with band energies (10 atoms, 108 k-points, bands at 4 k-points): 3 s on one H100 GPU.", "Our DFT code, r²SCAN DFPT Γ-point phonons, permittivity and Born charges with their ground state (10 atoms, 135 k-points, further k-points of its own for the field's response): 67 s on 16 vCPUs (AMD EPYC).", "pydefect, finite-size charge corrections, 13 runs: 2 to 3 s each on 4 vCPUs (AMD EPYC), summing to 34 s.", "Its runs, timed or not, include those on the perfect crystal, and any on an element, but not those behind its hull of competing phases."]}}